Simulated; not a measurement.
{"material": "amorphous Dy₀.₇Ga₀.₃O₁.₅ on GaN", "family": "amorphous insulators on GaN and silicon carbide", "design": {"channel": "GaN", "host": "Dy", "guest": "Ga", "share": 0.3, "nitrogen": 0}, "what": "one cell of amorphous Dy₀.₇Ga₀.₃O₁.₅", "formula": "Dy28Ga12O60", "method": "Quenched from the melt with the learned potential PET-MAD, which also gave the vibrations, and relaxed with its cell in r²SCAN (our DFT code). The gap with vibrations is from one snapshot, so its difference from the gap at rest is noisy. A gap is at Γ. It passes over one filled level for every 20 anions, and up to as many empty ones that are spread over fewer than ten atoms. The optical permittivity is from r²SCAN in VASP.", "check_against_measurements": {"summary": "Barriers for holes were compared with 18 photoemission values from three groups, mostly of simple oxides on GaN. A change of insulator within one group's values was 0.63 eV off, against 1.03 eV for predicting no change, but among the metal oxides alone it was hardly better than predicting no change. Barriers for electrons failed the same check (1.6 eV off, no better than no change), and oxynitrides, the interface's own dipole and the other properties are unchecked.", "properties": {"barrier for holes": {"bar": "missed, with an error in a change of 0.63 eV, where 0.5 was allowed and predicting no change gives 1.03", "least_change_taken_as_resolved": "0.65 eV"}}, "failed": {"barrier for electrons": "an error in a change of 1.63 eV, against a bar of 0.50 and 1.60 for predicting no change"}}, "caveats": ["The learned potential treated Dy as Y. DFT has Dy with its 4f shell in the core, so the edges leave out any 4f levels.", "The hybrid's gaps of these glasses can miss those of real films by about 2 eV either way. Silica's is 9.9 eV against a measured 8.9 (Afanas'ev and Stesmans, 2000), and MgO's barriers on GaN are 2.3 eV for holes and 0.1 for electrons, against a measured 1.2 and 2.8 (Supardan and colleagues, 2019)."], "caution": "Some of these results are doubtful; see the notes after them.", "quench_ps": 13.8, "partly_crystallised": false, "density_g_cm3": 7.097, "optical_permittivity_zz": 3.557, "gap_ev": {"r2scan": 3.672, "hse06": 4.72, "dielectric_dependent_pbe0": 5.748, "dielectric_dependent_pbe0_with_vibrations": 5.476}, "cations": {"Dy": {"anions_around": 6.107, "median_bond_angstrom": 2.281}, "Ga": {"anions_around": 4.0, "median_bond_angstrom": 1.85}}, "largest_force_left_ev_angstrom": 0.036, "structure_from_learned_potential": {"lattice_angstrom": [[11.468, 0.0, 0.0], [0.0, 11.468, 0.0], [0.0, 0.0, 11.468]], "sites_fractional": [["Ga", 0.3943, 0.4932, 0.7157], ["Ga", 0.8654, 0.2893, 0.4635], ["O", 0.1078, 0.0255, 0.9595], ["Dy", 0.0065, 0.9696, 0.4947], ["Dy", 0.1431, 0.4505, 0.5172], ["O", 0.4094, 0.3527, 0.7944], ["Ga", 0.5135, 0.1259, 0.4946], ["Dy", 0.4004, 0.4475, 0.9928], ["O", 0.2948, 0.3418, 0.5305], ["O", 0.538, 0.8427, 0.7876], ["Dy", 0.5903, 0.7325, 0.1236], ["O", 0.5193, 0.238, 0.6087], ["Ga", 0.0625, 0.707, 0.3652], ["Dy", 0.0925, 0.2522, 0.3081], ["O", 0.3536, 0.1395, 0.0291], ["O", 0.9195, 0.6429, 0.354], ["O", 0.4787, 0.7025, 0.276], ["Ga", 0.7018, 0.88, 0.5296], ["O", 0.0124, 0.306, 0.5271], ["O", 0.0693, 0.1707, 0.1395], ["Dy", 0.375, 0.3649, 0.3489], ["Dy", 0.4041, 0.9816, 0.9417], ["Ga", 0.8129, 0.4409, 0.8124], ["O", 0.7688, 0.6544, 0.1674], ["O", 0.1652, 0.6699, 0.2547], ["O", 0.1389, 0.7019, 0.8158], ["O", 0.2356, 0.5214, 0.6818], ["O", 0.8844, 0.988, 0.0908], ["Dy", 0.2178, 0.7175, 0.634], ["O", 0.5936, 0.0103, 0.9895], ["Dy", 0.5853, 0.2135, 0.8042], ["O", 0.6813, 0.7462, 0.445], ["Dy", 0.6351, 0.3876, 0.5557], ["O", 0.9672, 0.4268, 0.7641], ["Dy", 0.5922, 0.6558, 0.8158], ["Dy", 0.1798, 0.2063, 0.9794], ["Dy", 0.8414, 0.6397, 0.988], ["Ga", 0.6606, 0.4225, 0.0426], ["O", 0.0211, 0.5876, 0.0037], ["Dy", 0.987, 0.2393, 0.7257], ["O", 0.4353, 0.086, 0.7768], ["O", 0.1108, 0.8787, 0.6247], ["Ga", 0.9466, 0.049, 0.9555], ["Dy", 0.5141, 0.6558, 0.4562], ["Dy", 0.5036, 0.2014, 0.1417], ["Dy", 0.4259, 0.925, 0.6553], ["O", 0.3877, 0.76, 0.563], ["O", 0.7039, 0.7867, 0.9522], ["O", 0.1626, 0.2176, 0.7787], ["O", 0.9326, 0.2041, 0.9213], ["O", 0.891, 0.2104, 0.3203], ["O", 0.303, 0.5955, 0.077], ["O", 0.7309, 0.211, 0.5016], ["O", 0.8146, 0.9522, 0.4325], ["O", 0.116, 0.0859, 0.4053], ["O", 0.6795, 0.894, 0.2094], ["O", 0.7081, 0.1461, 0.1529], ["Dy", 0.8173, 0.796, 0.3074], ["Dy", 0.3248, 0.2225, 0.6721], ["O", 0.5185, 0.4689, 0.4255], ["O", 0.5354, 0.5469, 0.6526], ["Dy", 0.7275, 0.105, 0.3438], ["O", 0.5372, 0.1677, 0.3423], ["O", 0.4323, 0.3702, 0.1638], ["O", 0.5845, 0.5604, 0.0035], ["O", 0.7174, 0.3771, 0.1825], ["Ga", 0.8328, 0.9891, 0.721], ["Ga", 0.6576, 0.9156, 0.8646], ["O", 0.9335, 0.0782, 0.6393], ["O", 0.8113, 0.4297, 0.9772], ["O", 0.5758, 0.9804, 0.5317], ["O", 0.7719, 0.5949, 0.8127], ["O", 0.9752, 0.404, 0.204], ["O", 0.189, 0.425, 0.3281], ["O", 0.4353, 0.8131, 0.0415], ["O", 0.5695, 0.304, 0.9785], ["O", 0.2658, 0.9415, 0.2762], ["O", 0.1211, 0.6417, 0.4979], ["Dy", 0.1041, 0.8916, 0.816], ["Dy", 0.2945, 0.7247, 0.9388], ["O", 0.7185, 0.3405, 0.7356], ["O", 0.403, 0.5942, 0.8459], ["O", 0.7965, 0.4342, 0.4588], ["O", 0.7094, 0.0565, 0.7983], ["Dy", 0.3156, 0.7697, 0.2053], ["O", 0.2, 0.4002, 0.9842], ["Dy", 0.1087, 0.5129, 0.8516], ["Dy", 0.8729, 0.2658, 0.1132], ["Ga", 0.7191, 0.9965, 0.0949], ["Dy", 0.1019, 0.9655, 0.1651], ["O", 0.012, 0.8602, 0.3244], ["O", 0.2985, 0.8808, 0.8051], ["O", 0.917, 0.9333, 0.8475], ["O", 0.7667, 0.8551, 0.6701], ["Dy", 0.8248, 0.4983, 0.2834], ["O", 0.3557, 0.0708, 0.5212], ["O", 0.2926, 0.2002, 0.2943], ["Ga", 0.2755, 0.0652, 0.3769], ["Dy", 0.1346, 0.5168, 0.1489], ["O", 0.1962, 0.8407, 0.0595]]}, "structure_after_r2scan": {"lattice_angstrom": [[11.386, 0.013, 0.091], [0.013, 11.551, 0.281], [0.091, 0.281, 11.299]], "sites_fractional": [["Ga", 0.388, 0.4894, 0.7141], ["Ga", 0.8686, 0.2812, 0.4743], ["O", 0.1036, 0.0268, 0.9668], ["Dy", 0.9916, 0.9667, 0.4928], ["Dy", 0.1438, 0.4552, 0.5188], ["O", 0.3991, 0.35, 0.8017], ["Ga", 0.5217, 0.1334, 0.5068], ["Dy", 0.397, 0.4429, 0.9906], ["O", 0.3037, 0.3559, 0.5417], ["O", 0.5597, 0.8306, 0.7609], ["Dy", 0.5871, 0.7127, 0.1224], ["O", 0.5219, 0.2382, 0.6228], ["Ga", 0.0592, 0.7107, 0.36], ["Dy", 0.0958, 0.2552, 0.3142], ["O", 0.3391, 0.1409, 0.0379], ["O", 0.9182, 0.6451, 0.3442], ["O", 0.4746, 0.6913, 0.2804], ["Ga", 0.7098, 0.8858, 0.5141], ["O", 0.0214, 0.3054, 0.5238], ["O", 0.0661, 0.1728, 0.1456], ["Dy", 0.3854, 0.3694, 0.3557], ["Dy", 0.3817, 0.9796, 0.9556], ["Ga", 0.8128, 0.4342, 0.8138], ["O", 0.7675, 0.6454, 0.165], ["O", 0.1607, 0.6798, 0.2433], ["O", 0.1385, 0.7089, 0.8165], ["O", 0.2309, 0.5284, 0.6822], ["O", 0.8691, 0.9805, 0.0948], ["Dy", 0.2148, 0.7243, 0.6295], ["O", 0.5828, 0.0104, 0.982], ["Dy", 0.5846, 0.1993, 0.8175], ["O", 0.6846, 0.7512, 0.44], ["Dy", 0.6391, 0.3875, 0.5642], ["O", 0.9703, 0.4265, 0.7649], ["Dy", 0.5898, 0.6467, 0.8138], ["Dy", 0.1707, 0.2112, 0.9795], ["Dy", 0.8352, 0.6296, 0.9838], ["Ga", 0.655, 0.4091, 0.0515], ["O", 0.019, 0.5914, 0.0034], ["Dy", 0.9831, 0.2408, 0.7297], ["O", 0.4311, 0.0803, 0.7852], ["O", 0.1116, 0.8876, 0.6234], ["Ga", 0.9413, 0.0457, 0.9621], ["Dy", 0.5199, 0.6566, 0.4623], ["Dy", 0.4836, 0.1977, 0.1532], ["Dy", 0.4292, 0.9238, 0.6557], ["O", 0.3897, 0.7639, 0.5624], ["O", 0.701, 0.7746, 0.9461], ["O", 0.1583, 0.2147, 0.7804], ["O", 0.9291, 0.2027, 0.927], ["O", 0.8928, 0.2132, 0.3262], ["O", 0.3054, 0.592, 0.0794], ["O", 0.7239, 0.214, 0.5067], ["O", 0.8074, 0.961, 0.3965], ["O", 0.1167, 0.0753, 0.3935], ["O", 0.6611, 0.8737, 0.1938], ["O", 0.6939, 0.1428, 0.1508], ["Dy", 0.8167, 0.8011, 0.2872], ["Dy", 0.3257, 0.2206, 0.68], ["O", 0.5307, 0.4715, 0.4255], ["O", 0.534, 0.5417, 0.6534], ["Dy", 0.723, 0.1232, 0.3424], ["O", 0.5318, 0.1863, 0.3517], ["O", 0.4356, 0.372, 0.1673], ["O", 0.5842, 0.5488, 0.0021], ["O", 0.7208, 0.3693, 0.193], ["Ga", 0.8342, 0.9969, 0.7116], ["Ga", 0.6451, 0.9074, 0.8691], ["O", 0.9282, 0.0982, 0.6234], ["O", 0.8096, 0.4227, 0.9815], ["O", 0.5837, 0.9851, 0.5295], ["O", 0.7692, 0.5859, 0.8053], ["O", 0.9782, 0.4036, 0.2066], ["O", 0.1938, 0.4277, 0.3317], ["O", 0.4441, 0.804, 0.03], ["O", 0.5631, 0.2974, 0.9847], ["O", 0.2845, 0.9458, 0.2796], ["O", 0.1228, 0.6463, 0.494], ["Dy", 0.1068, 0.8967, 0.8153], ["Dy", 0.2969, 0.7219, 0.9379], ["O", 0.7251, 0.3272, 0.7441], ["O", 0.3977, 0.5906, 0.8433], ["O", 0.8065, 0.4298, 0.4701], ["O", 0.7012, 0.0419, 0.7863], ["Dy", 0.3202, 0.7727, 0.2075], ["O", 0.1946, 0.4034, 0.9878], ["Dy", 0.1072, 0.5175, 0.8515], ["Dy", 0.877, 0.2686, 0.1164], ["Ga", 0.703, 0.9957, 0.0971], ["Dy", 0.1154, 0.977, 0.177], ["O", 0.0136, 0.8645, 0.3204], ["O", 0.3026, 0.8814, 0.8052], ["O", 0.9202, 0.9462, 0.8415], ["O", 0.8272, 0.8728, 0.6205], ["Dy", 0.8266, 0.4947, 0.2881], ["O", 0.3592, 0.0771, 0.5283], ["O", 0.2976, 0.2049, 0.2975], ["Ga", 0.2811, 0.0658, 0.3824], ["Dy", 0.1349, 0.5208, 0.1518], ["O", 0.2229, 0.8619, 0.0568]]}, "notes_on_the_results": {"known_limit": "Against 12 measured cases on GaN and SiC, ten of this method's conduction edges were within about 0.8 eV, as often high as low. MgO's was about 3 eV too low, and that of an oxide of Al and Ti 1.5 eV too high. So a change in the barrier for electrons between insulators was no better than predicting none. Where our DFT code holds a lanthanide's 4f shell in the core, it uses pslibrary's PAW files with an added f projector. That projector was set by agreement with VASP, so a repeat in VASP isn't wholly independent. "}, "run_times": ["r²SCAN and HSE06 on the channel's crystal in our DFT code (4 atoms): 11 s on 16 vCPUs (Intel Xeon).", "melt, quench and vibrations of the glass with PET-MAD, 6 runs (100 atoms): 1,215 to 1,821 s each on 4 vCPUs (AMD EPYC, Intel Xeon).", "r²SCAN relaxation of the glass in our DFT code, 6 runs (100 atoms): 254 to 564 s each on 16 vCPUs (AMD EPYC, Intel Xeon).", "levels of the glass in our DFT code, once with HSE06 and twice with dielectric-dependent PBE0, 6 runs (100 atoms): 234 to 419 s each on 16 vCPUs (AMD EPYC).", "melt and quench of the insulator on the channel with PET-MAD, 10 runs (287 atoms): 783 to 1,581 s each on 16 vCPUs (AMD EPYC, Intel Xeon).", "r²SCAN relaxation of the stack in our DFT code, 10 runs (377 atoms): 575 to 820 s each on 16 vCPUs (AMD EPYC, Intel Xeon)."]}